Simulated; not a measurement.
{"formula": "BaPtH6", "space_group": "R-3m", "property": "Bader charges", "method": {"name": "r²SCAN, with Bader's analysis of the density", "program": "our DFT code", "known_error": "In our tests on over 100 crystals, our DFT code's and VASP's mean charges of an element differed by 0.01 e in the median, and by about 0.3 e at most, in perchlorates, where our DFT code's match a calculation with all the electrons."}, "notes": ["A Bader charge is not an oxidation state: in a salt it's usually smaller, and in an alloy it also counts how the atoms share the space.", "Our own script averages the atoms' charges, and gives any maximum of the density on a bond between two like atoms of a non-metal or metalloid to those atoms.", "The values leave out spin–orbit coupling.", "The remaining notes are on the crystal's structure and ground state.", "The gap in r²SCAN is typically 20 to 30% too narrow, by our tests.", "With spin–orbit coupling a gap in r²SCAN is usually too narrow, so it needn't be nearer the real one than the gap without."], "values": {"mean_charges_e": {"Ba": 1.58, "Pt": 0.07, "H": -0.28}, "mean_basin_volumes_Å3": {"Ba": 26.2, "Pt": 21.1, "H": 8.0}}, "structure": {"cell": {"a": 5.09, "c": 12.768}, "sites": [["Ba", "3a", 0, 0, 0], ["Pt", "3b", 0, 0, 0.5], ["H", "18h", 0.154, 0.846, 0.4288]], "relaxed_in": "r²SCAN", "starting_structure": "a calculated one, made by putting other elements into a structure from the Materials Project or the Crystallography Open Database and relaxing it with the learned potential PET-OMat"}, "ground_state": {"method": "r²SCAN", "program": "our DFT code", "energy_above_hull_meV_per_atom": 0, "magnetic_order": "none"}, "run_times": {"this_property": ["Our DFT code, r²SCAN single point with Bader charges (8 atoms, 432 k-points): 4 s on 4 vCPUs (AMD EPYC)."]}}